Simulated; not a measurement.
{"formula": "BaAl(BO3)F2", "space_group": "P-62c", "property": "point defect", "of": {"defect": "Eu on Ba's site"}, "method": {"name": "r²SCAN supercell at one k-point, searched from several starting structures in PBEsol, relaxed in VASP, given its energies by single points in our DFT code, corrected for its size, and set against HSE06's band edges", "program": "VASP 6.6.1 for the supercells' structures, with our DFT code for their energies, our DFT code for the band edges and the permittivity, and pydefect 0.10.1 for the correction", "known_error": "Levels of a 4f shell weren't checked against measurement, but in r²SCAN Eu's lay 1.1 and 2.9 eV nearer the valence band, in two crystals, than an empirical model of spectra puts them; formation energies were 0.5 eV off for Schottky and Frenkel pairs, nearly all in halides, and a like calculation of neutral oxygen vacancies was 0.8 eV off. All those tests but the oxygen vacancies' had VASP's energies for the supercells, and not our DFT code's. The cells weren't relaxed again in our DFT code, which would usually change the energies only slightly. A capture's relaxation and emission peak are more sensitive to that."}, "notes": ["Charges from +3 to −3 were calculated, in a supercell of 64 atoms whose images lie 9.8 Å apart. There, at one mean-value k-point, away from Γ, VASP relaxed 26 defect structures with PBEsol, and then, with r²SCAN, the best at each charge that the defect held. A relaxation stops, often at its first step in the second functional, once it is predicted to gain under 4 meV more in the first or 8 meV in the second, and that gain is counted. One that runs out of steps may have up to 50 meV left. The size correction (after Kumagai and Oba) uses a static permittivity of 8.7 to 9.3 by axis.", "Where Eu has a partly filled d or f shell, its levels are less sure, since r²SCAN misplaces such a shell. Spin–orbit coupling is left out, though it is strong in the f shell of Eu.", "The remaining notes are on the crystal's structure and ground state.", "The gap in r²SCAN is typically 20 to 30% too narrow, by our tests."], "structure": {"cell": {"a": 4.887, "c": 9.373}, "sites": [["Ba", "2a", 0, 0, 0], ["Al", "2c", "1/3", "2/3", 0.25], ["B", "2d", "2/3", "1/3", 0.25], ["O", "6h", 0.3829, 0.0555, 0.25], ["F", "4f", "1/3", "2/3", 0.0538]], "relaxed_in": "r²SCAN", "starting_structure": "a measured one from the Crystallography Open Database"}, "values": {"host_band_gap_eV": 8.3, "stable_charges": [1, 0, -2], "further_charges_may_be_stable": true, "transition_levels": [{"charges": "+1/0", "above_valence_band_eV": 2.71, "below_conduction_band_eV": 5.59}, {"charges": "0/-2", "above_valence_band_eV": 8.0, "below_conduction_band_eV": 0.31}], "formation_energy_with_fermi_level_at_valence_band_top_eV": {"+1": -2.21, "0": 0.5, "-1": 8.59, "-2": 16.49, "-3": 25.1}, "formation_energy_with_fermi_level_in_mid_gap_eV": 0.5, "growth_for_these_energies": {"favours_the_defect": "most", "chemical_potentials_from_elements_at_0_K_eV": {"Eu": -2.86, "Ba": -3.16}, "in_equilibrium_with": ["solid Al₅O₆(BO₃) from the Materials Project", "solid B₆O from the Materials Project", "solid Eu₅F₁₂ from our own calculations", "solid Al₈O₅(BO₄)(BO₃)₃", "solid EuB₄O₇ from the Materials Project"]}, "unpaired_electrons": {"+1": 6, "0": 7, "-2": 7}, "capture_of_a_carrier": {"charge_before": 1, "captures": "electron", "zero_phonon_line_eV": 5.59, "relaxation_energy_eV": 1.07, "mean_phonon_energy_meV": 58, "huang_rhys_factor": 18.4, "classical_barrier_to_nonradiative_capture_eV": 4.77, "emission_peak_if_radiative_eV": 4.52, "emission_width_at_300_K_eV": 0.65}}, "ground_state": {"method": "r²SCAN", "program": "our DFT code", "energy_above_hull_meV_per_atom": 0, "magnetic_order": "none"}, "notes_on_the_results": {"notes": ["Aligned by the mean electrostatic potential, HSE06's valence-band top lies 0.91 eV below r²SCAN's, and its conduction-band bottom 0.21 eV above r²SCAN's, whose gap is 7.18 eV with the supercell's settings. Unless it is said below, a deep level stays put while those edges move, so its depth changes by that edge's shift.", "The formation energies and levels are from single points in our DFT code with r²SCAN, at the same k-point, on the structures that VASP relaxed: the perfect cell's and the defect's at charges of +1, 0, −1, −2 and −3. The elements' energies are our DFT code's too, as the chemical potentials are. The structures, the spins, the orbitals that decide which states count and the relaxation that follows a capture are VASP's. So are r²SCAN's own gap and band edges above, and the energy by which the perfect crystal traps a carrier, which therefore compares only roughly with the energies here. Any other structure's energy is VASP's, plus the two codes' difference at the nearest of those charges.", "The level (0/−2) takes more than one electron at once, but there the charge −1 lies 0.09 eV higher, so near that a negative U isn't shown.", "At a charge of +1, with six unpaired electrons and 96% of the atoms' spin on one Eu, it has 6 F at 2.55 to 2.65 Å and 6 O at 2.75 to 2.88 Å, where Ba had 6 F at 2.87 Å and 6 O at 2.93 Å. At a charge of 0, with seven unpaired electrons and 99% of the atoms' spin on one Eu, it has 6 F at 2.79 Å and 6 O at 2.86 to 2.88 Å, where Ba had 6 F at 2.87 Å and 6 O at 2.93 Å. At a charge of −2, with seven unpaired electrons and 99% of the atoms' spin on one Eu, it has 3 F at 2.52 to 2.58 Å, 4 O at 2.57 to 3.06 Å and 1 B at 2.74 Å, where Ba had 6 F at 2.87 Å and 6 O at 2.93 Å (of which 2 O are now 3.30 to 3.57 Å away and 3 F are now 3.24 to 3.62 Å away), and lies 0.7 Å off the site.", "At a charge of +1 the defect can capture an electron from the conduction-band bottom, which frees 5.59 eV. The atoms then move, by 2.8 amu^½ Å in mass-weighted distance, and give 1.07 eV to phonons, so the emission peaks at 4.52 eV. Of that relaxation, 0.53 eV is the correction for the cell's size, mostly for the ions' polarisation beyond it. The motion and its forces are only those within the cell. By the forces that set off that motion, the phonons' mean energy is 58 meV, and so the Huang–Rhys factor is 18. That makes the band 0.59 eV wide at half its height in the cold, and 0.65 eV at 300 K. The two states' parabolas cross 4.8 eV up, which is the classical barrier to capture without light. Any error in HSE06's gap passes into these energies. Stiff modes rule the phonons' mean energy, so the Huang–Rhys factor is a lower bound. This isn't the light of a transition within Eu's own d or f shells, which wasn't calculated. The electron is taken from its band's edge, though by this method it first traps itself in this crystal, by 1.10 eV, which would lower the zero-phonon line by as much. In our tests in GaN, this method's emission peaks were 0.15 to 0.9 eV too low.", "F₂ and O₂ are taken as no richer than at 1000 K and 1 bar, and all else is at 0 K. With the Fermi level less than 2.21 eV above the valence-band top, or less than 0.05 eV below the conduction-band bottom, its energy is below zero, so it would form until it had pushed the Fermi level back.", "The size correction reaches 2.2 eV, so the energy at a charge of −3 is less sure. By this method, the last electron at a charge of −2 is bound hardly more deeply, if at all, than one that traps itself in the perfect crystal, which gains 1.10 eV with its self-interaction avoided. So it may belong or pass to the host, and that charge may not be stable. Each charge's spin was set by Hund's rule. Only the nearest neighbours are listed, so longer bonds may be left out. HSE06 often makes so wide a gap too narrow, by a few tenths of an eV or, in the widest, by over 2 eV, so levels may lie further from one edge or both than is given, and one just inside the true gap may be missed. The edges' error also passes into the formation energies of charged states, and of those with a shallow or localised carrier.", "The remaining notes are on the crystal's structure and ground state.", "The crystal's relaxation began in space group P-6 with 16 atoms in the primitive cell, and ended within 0.03 Å of the higher symmetry of space group P-62c."]}, "run_times": {"this_property": ["Our DFT code, r²SCAN single point, 7 runs: from 14 s (16 atoms, 75 k-points) to 2.4 min (64 atoms, 1 k-point, spin-polarised, charged cell) on 4 vCPUs, summing to 7.4 min.", "Our DFT code, HSE06 single point with band energies (16 atoms, 32 k-points, bands at 2 k-points): 30 s on 16 vCPUs (AMD EPYC).", "Our DFT code, r²SCAN single point with band energies (16 atoms, 108 k-points, bands at 4 k-points): 13 s on 4 vCPUs (AMD EPYC).", "Our DFT code, r²SCAN DFPT Γ-point phonons, permittivity and Born charges with their ground state (16 atoms, 75 k-points, further k-points of its own for the field's response): 26 s on 16 vCPUs (AMD EPYC).", "pydefect, finite-size charge corrections, 29 runs: 1 to 4 s each on 4 vCPUs, summing to 75 s.", "Its runs, timed or not, include those on the perfect crystal, and any on an element, but not those behind its hull of competing phases."]}}